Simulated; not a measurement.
{"formula": "ScCo2P2", "space_group": "I4/mmm", "property": "magnetocrystalline anisotropy and orbital moments", "method": {"name": "r²SCAN with spin–orbit coupling, in the projected form, by second variation, summed by tetrahedra, without the spins' canting", "program": "dft", "known_error": "On 20 ferromagnetic metals in our tests, given their measured structures and orders, it had the measured easy direction for 16 and the anisotropy constant within a factor of two for 10, but another order can reverse its sign. r²SCAN has no unique form for spins that can tilt. On 60 random magnets with small cells, in the DFT code but with smearing, older PAW data and coarser k-meshes, the spin–orbit part in its multicollinear form, which we trust less, differed from the projected form's by a median of 21%, and had the other sign for 6."}, "notes": ["The anisotropy is for 0 K, and includes the dipolar energy. We haven't tested the orbital moments against measurements.", "The remaining notes are on the crystal's structure and ground state.", "r²SCAN puts the magnetic metals Cr, Fe and Co too low in energy beside many of their compounds, so one that has been made can seem unstable, most of all where that element is among its competing phases.", "r²SCAN can give a metal moments that are too large, or that the real one lacks, and can choose the wrong order."], "structure": {"cell": {"a": 3.731, "c": 9.099}, "sites": [["Sc", "2a", 0, 0, 0], ["Co", "4d", 0, 0.5, 0.25], ["P", "4e", 0, 0, 0.3768]], "relaxed_in": "r²SCAN", "starting_structure": "a calculated one from the Open Quantum Materials Database"}, "values": {"anisotropy_constant_MJ_per_m3": 0.11, "anisotropy_energy_meV_per_magnetic_atom": 0.022, "easy_axis": "c", "direction_is_clear_of_the_k_point_error": true, "orbital_moments_μB": {"spins along c": {"Sc": 0.006, "Co": 0.026}, "spins along a": {"Sc": 0.009, "Co": 0.013}}}, "ground_state": {"method": "r²SCAN", "program": "dft", "energy_above_hull_meV_per_atom": 9, "magnetic_order": "antiferromagnetic"}, "notes_on_the_results": {"notes": ["In the calculated order, spins are parallel out to 3.73 Å, and opposed in half of the Co–Co pairs at 4.55 Å and in half at 5.26 Å. The real crystal's pattern can be another.", "Spin–orbit coupling is added to the collinear state by second variation. In r²SCAN the spin moments within atomic spheres are Co ±0.75 μB.", "The easy axis is c. Spins at right angles to it, along a, cost 0.0216 meV per magnetic atom more, so K = 0.109 MJ/m³, to within about 0.006 from the k-points and how they are summed.", "In meV per magnetic atom, the energy along a less that along c is made of +0.0309 from spin–orbit coupling in second variation with smearing, +0.0000 from removing the smearing and −0.0093 from the dipolar fields between the atoms (without a sample's shape). Half the change in each element's spin–orbit energy is Sc +0.0000, Co +0.0295, P +0.0014. That splits what two elements cause together equally between them, and would add up to the first part if second order were exact.", "Orbital moments are means over a site's atoms, projected on orthogonalised (Löwdin) atomic orbitals, in second variation, and positive where parallel to the atom's spin.", "The dipolar part is summed over the spin density of the run without spin–orbit coupling. It leaves out each atom's field on itself, taking an atom to be all the points that lie nearest to it. With touching spheres as the atoms, it would be −0.0092 meV per magnetic atom, in place of −0.0093.", "In its projected form, r²SCAN sees the spin density only along the direction that is being tested, so a tilt of the spins away from that direction has no exchange field. Symmetry lets the spins cant when they lie along some of these directions. The projected form leaves out the energy of that canting, which can exceed the whole anisotropy, and reverse its sign.", "The finest k-mesh has 1,296 points. The directions' energies are summed on it by tetrahedra, which have no smearing but converge more slowly with the k-mesh. The density, the spin and orbital moments and the elements' shares have a Gaussian smearing of 0.1 eV. The PAW data and the cutoff, of 561 eV, are the defaults of the DFT code."]}, "run_times": {"this_property": ["r²SCAN single point (20 atoms, 162 k-points, spin-polarised): 21 s on 8 vCPUs (Intel Xeon).", "NumPy and SciPy, dipolar sum over the spin density: 10 s on 8 vCPUs (Intel Xeon).", "r²SCAN single point with force-theorem magnetic anisotropy, continued from the converged state, 2 runs (20 atoms, 162 k-points, spin-polarised): 70 s and 3.6 min (1,296-point k-mesh for the non-self-consistent bands) on 8 vCPUs (Intel Xeon).", "Together these used 42 vCPU-minutes."]}}